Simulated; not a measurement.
{"formula": "Pd2PtGe", "space_group": "P4/mmm", "property": "band gap", "method": {"name": "HSE06, without phonons or spin–orbit coupling, but for the values that name the coupling", "program": "dft", "known_error": "In our tests HSE06 closed several narrow gaps, of up to 0.3 eV, and an optical one of 0.75 eV. A zero can also be false where the real crystal has a lower symmetry."}, "values": {"band_gap_eV": 0.0, "band_gap_with_spin_orbit_eV": 0.0}, "structure": {"cell": {"a": 3.877, "c": 3.964}, "sites": [["Pd", "2e", 0, 0.5, 0.5], ["Pt", "1a", 0, 0, 0], ["Ge", "1c", 0.5, 0.5, 0]], "relaxed_in": "r²SCAN", "starting_structure": "a calculated one from the Alexandria database"}, "ground_state": {"method": "r²SCAN", "program": "dft", "energy_above_hull_meV_per_atom": 82, "band_gap_eV": 0.0, "band_gap_with_spin_orbit_eV": 0.0, "magnetic_order": "none"}, "notes_on_the_results": {"notes": ["The valence and conduction bands overlap, by at least 0.65 eV.", "When HSE06 is made self-consistent with spin–orbit coupling, any gap is still under 0.05 eV.", "The remaining notes are on the crystal's structure and ground state.", "Another structure of this formula, one from Alexandria in space group Fmmm, lies 66 meV per atom below the crystal."]}, "run_times": {"this_property": ["HSE06 single point with band energies (4 atoms, 250 k-points, bands at 7 k-points): 10 s on 16 vCPUs (AMD EPYC).", "HSE06+SOC single point with band energies (4 atoms, 250 k-points, bands at 2 k-points): 40 s on 16 vCPUs (AMD EPYC).", "Together these used 13 vCPU-minutes."]}}